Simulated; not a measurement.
{"formula": "CsReO4", "space_group": "Pnma", "property": "phonon spectrum", "method": {"name": "harmonic phonons by finite displacements in r²SCAN", "program": "The DFT code for the forces and phonopy 4.13 for the interpolation, with our own scripts for the force constants and sums", "known_error": "In our tests of r²SCAN on insulators without moments, the highest optical frequency at Γ, without any longitudinal shift, was typically 1.3% from the measured one (91 crystals) and the entropy at 298 K 1.2% (62), with nine in ten within about 6 and 4%, but one soft polar mode was 30% too low."}, "notes": ["The force constants are from frozen waves at 8 distinct wavevectors, on a superlattice that is at least 11 Å across.", "The LO–TO splitting is from Born charges and ε∞ found by perturbation theory with r²SCAN.", "The optical frequencies at Γ are without the shift of the longitudinal modes.", "The sums over the modes are given whether or not the crystal survives to each temperature, and leave out anharmonicity and thermal expansion.", "An instability between the calculated wavevectors could be missed, as could a weak one to a uniform strain.", "The Debye temperature is that of a Debye spectrum with the same mean frequency, and can lie far from the usual one, which rests on the sound waves.", "Wavevectors q are in the reciprocal axes of the conventional cell.", "The values leave out spin–orbit coupling.", "The remaining notes are on the crystal's structure and ground state.", "The gap in r²SCAN is typically 20 to 30% too narrow, by our tests."], "caution": "Some of these results are doubtful; see the notes after them.", "structure": {"cell": {"a": 5.719, "b": 6.04, "c": 14.295}, "sites": [["Cs", "4c", 0.0267, 0.25, 0.1286], ["Re", "4c", 0.4543, 0.25, 0.882], ["O", "4c", 0.1266, 0.25, 0.5187], ["O", "4c", 0.1615, 0.25, 0.9136], ["O", "8d", 0.0134, 0.0163, 0.6836]], "relaxed_in": "r²SCAN", "starting_structure": "a calculated one from the Materials Project"}, "values": {"has_imaginary_modes": null, "highest_frequency_cm-1": 1002, "optical_frequencies_at_gamma_cm-1": [20, 23, 24, 27, 31, 34, 36, 42, 46, 46, 51, 51, 53, 53, 56, 60, 62, 65, 73, 74, 76, 78, 78, 81, 83, 85, 91, 91, 92, 99, 100, 102, 103, 315, 315, 326, 326, 329, 335, 336, 337, 339, 340, 340, 340, 341, 341, 343, 344, 346, 347, 347, 350, 914, 915, 915, 916, 917, 917, 930, 931, 932, 940, 950, 966, 1001, 1001, 1001, 1001], "highest_longitudinal_frequency_at_gamma_cm-1": 1002, "frequencies_at_zone_boundary_cm-1": {"q = (0, 0, 1/2)": [12, 12, 15, 15, 26, 26, 27, 27, 35, 35, 42, 42, 46, 46, 52, 52, 56, 56, 64, 64, 69, 69, 74, 74, 82, 82, 83, 83, 88, 88, 94, 94, 101, 101, 102, 102, 315, 315, 327, 327, 335, 335, 336, 336, 338, 338, 341, 341, 343, 343, 343, 343, 346, 346, 349, 349, 915, 915, 916, 916, 917, 917, 930, 930, 944, 944, 970, 970, 1001, 1001, 1001, 1001], "q = (1/2, 0, 0)": [24, 24, 27, 27, 33, 33, 36, 36, 45, 45, 47, 47, 48, 48, 50, 50, 54, 54, 66, 66, 72, 72, 77, 77, 78, 78, 79, 79, 92, 92, 96, 96, 96, 96, 97, 97, 314, 314, 323, 323, 332, 332, 333, 333, 336, 336, 339, 339, 342, 342, 344, 344, 346, 346, 350, 350, 923, 923, 924, 924, 926, 926, 934, 934, 937, 937, 954, 954, 1001, 1001, 1002, 1002], "q = (1/2, 0, 1/2)": [25, 25, 26, 26, 31, 31, 37, 37, 43, 43, 46, 46, 48, 48, 51, 51, 56, 56, 66, 66, 74, 74, 76, 76, 77, 77, 80, 80, 93, 93, 96, 96, 96, 96, 97, 97, 314, 314, 322, 322, 331, 331, 334, 334, 336, 336, 338, 338, 343, 343, 346, 346, 348, 348, 348, 348, 923, 923, 924, 924, 929, 929, 930, 930, 937, 937, 955, 955, 1001, 1001, 1002, 1002], "q = (0, 1/2, 0)": [28, 28, 29, 29, 37, 37, 37, 37, 44, 44, 46, 46, 52, 52, 52, 52, 56, 56, 61, 61, 71, 71, 78, 78, 80, 80, 87, 87, 94, 94, 102, 102, 107, 107, 110, 110, 321, 321, 325, 325, 331, 331, 335, 335, 336, 336, 340, 340, 341, 341, 342, 342, 344, 344, 347, 347, 914, 914, 914, 914, 924, 924, 931, 931, 937, 937, 972, 972, 1000, 1000, 1001, 1001], "q = (0, 1/2, 1/2)": [28, 28, 31, 31, 31, 31, 36, 36, 45, 45, 45, 45, 52, 52, 54, 54, 57, 57, 62, 62, 73, 73, 76, 76, 81, 81, 82, 82, 97, 97, 99, 99, 109, 109, 109, 109, 321, 321, 326, 326, 332, 332, 333, 333, 339, 339, 339, 339, 340, 340, 342, 342, 346, 346, 346, 346, 913, 913, 915, 915, 926, 926, 926, 926, 940, 940, 972, 972, 1000, 1000, 1001, 1001], "q = (1/2, 1/2, 0)": [29, 29, 29, 29, 37, 37, 37, 37, 44, 44, 44, 44, 51, 51, 51, 51, 65, 65, 65, 65, 71, 71, 71, 71, 81, 81, 81, 81, 96, 96, 96, 96, 104, 104, 104, 104, 318, 318, 318, 318, 331, 331, 331, 331, 337, 337, 337, 337, 342, 342, 342, 342, 351, 351, 351, 351, 920, 920, 920, 920, 934, 934, 934, 934, 945, 945, 945, 945, 1000, 1000, 1000, 1000], "q = (1/2, 1/2, 1/2)": [30, 30, 30, 30, 37, 37, 37, 37, 45, 45, 45, 45, 50, 50, 50, 50, 66, 66, 66, 66, 71, 71, 71, 71, 81, 81, 81, 81, 96, 96, 96, 96, 104, 104, 104, 104, 318, 318, 318, 318, 331, 331, 331, 331, 336, 336, 336, 336, 343, 343, 343, 343, 351, 351, 351, 351, 921, 921, 921, 921, 933, 933, 933, 933, 945, 945, 945, 945, 1000, 1000, 1000, 1000]}, "dispersion_cm-1": {"(ζ, 0, 0)": {"ζ = 0": [0, 0, 0, 20, 23, 24, 27, 34, 36, 39, 42, 46, 46, 51, 51, 53, 53, 55, 60, 62, 65, 73, 74, 78, 78, 81, 83, 85, 89, 91, 92, 95, 99, 100, 102, 103, 315, 315, 326, 329, 332, 335, 336, 337, 339, 340, 340, 341, 341, 341, 343, 344, 346, 347, 348, 350, 914, 915, 916, 917, 917, 930, 931, 932, 940, 950, 954, 967, 1001, 1001, 1001, 1002], "ζ = 1/4*": [14, 16, 21, 25, 29, 29, 32, 33, 38, 39, 41, 42, 43, 49, 51, 56, 57, 58, 62, 68, 70, 73, 74, 78, 78, 79, 79, 82, 88, 91, 94, 96, 98, 98, 101, 101, 314, 315, 324, 326, 333, 334, 335, 336, 337, 338, 340, 340, 341, 342, 343, 343, 346, 347, 348, 350, 918, 918, 919, 922, 923, 928, 929, 934, 938, 950, 953, 958, 1000, 1000, 1002, 1002], "ζ = 1/2": [24, 24, 27, 27, 33, 33, 36, 36, 45, 45, 47, 47, 48, 48, 50, 50, 54, 54, 66, 66, 72, 72, 77, 77, 78, 78, 79, 79, 92, 92, 96, 96, 96, 96, 97, 97, 314, 314, 323, 323, 332, 332, 333, 333, 336, 336, 339, 339, 342, 342, 344, 344, 346, 346, 350, 350, 923, 923, 924, 924, 926, 926, 934, 934, 937, 937, 954, 954, 1001, 1001, 1002, 1002]}, "(0, ζ, 0)": {"ζ = 0": [0, 0, 0, 20, 23, 24, 27, 31, 34, 36, 42, 46, 51, 51, 53, 53, 55, 56, 60, 62, 65, 73, 74, 76, 78, 78, 81, 83, 91, 91, 92, 99, 99, 100, 102, 103, 315, 323, 326, 326, 329, 335, 336, 337, 339, 340, 340, 341, 341, 341, 343, 344, 346, 347, 347, 350, 914, 915, 915, 916, 917, 917, 931, 932, 940, 950, 966, 971, 1001, 1001, 1001, 1001], "ζ = 1/4*": [14, 17, 24, 26, 27, 31, 35, 38, 39, 43, 44, 44, 49, 53, 54, 54, 57, 58, 58, 64, 67, 71, 73, 75, 80, 83, 83, 86, 93, 93, 99, 100, 100, 100, 106, 108, 318, 324, 325, 326, 329, 335, 335, 337, 338, 338, 339, 340, 340, 341, 342, 343, 344, 345, 347, 350, 914, 914, 914, 916, 917, 924, 929, 936, 937, 941, 970, 971, 1000, 1001, 1001, 1001], "ζ = 1/2": [28, 28, 29, 29, 37, 37, 37, 37, 44, 44, 46, 46, 52, 52, 52, 52, 56, 56, 61, 61, 71, 71, 78, 78, 80, 80, 87, 87, 94, 94, 102, 102, 107, 107, 110, 110, 321, 321, 325, 325, 331, 331, 335, 335, 336, 336, 340, 340, 341, 341, 342, 342, 344, 344, 347, 347, 914, 914, 914, 914, 924, 924, 931, 931, 937, 937, 972, 972, 1000, 1000, 1001, 1001]}, "(0, 0, ζ)": {"ζ = 0": [0, 0, 0, 20, 23, 24, 27, 31, 34, 36, 42, 46, 46, 51, 53, 53, 55, 56, 60, 62, 65, 73, 74, 76, 78, 81, 83, 85, 89, 91, 91, 92, 100, 102, 102, 103, 315, 315, 326, 329, 332, 335, 336, 337, 339, 340, 340, 341, 341, 343, 344, 344, 346, 347, 347, 351, 914, 915, 915, 916, 917, 917, 930, 931, 940, 950, 966, 972, 1001, 1001, 1001, 1001], "ζ = 1/4*": [6, 8, 14, 17, 21, 25, 27, 32, 34, 38, 40, 46, 46, 46, 51, 53, 56, 57, 62, 63, 66, 71, 72, 77, 78, 82, 83, 85, 86, 91, 92, 93, 100, 101, 102, 103, 315, 315, 326, 328, 333, 335, 336, 337, 338, 339, 341, 341, 342, 343, 344, 344, 346, 347, 348, 350, 914, 915, 915, 916, 917, 917, 930, 930, 941, 948, 967, 971, 1001, 1001, 1001, 1001], "ζ = 1/2": [12, 12, 15, 15, 26, 26, 27, 27, 35, 35, 42, 42, 46, 46, 52, 52, 56, 56, 64, 64, 69, 69, 74, 74, 82, 82, 83, 83, 88, 88, 94, 94, 101, 101, 102, 102, 315, 315, 327, 327, 335, 335, 336, 336, 338, 338, 341, 341, 343, 343, 343, 343, 346, 346, 349, 349, 915, 915, 916, 916, 917, 917, 930, 930, 944, 944, 970, 970, 1001, 1001, 1001, 1001]}}, "density_of_states": {"bin_width_cm-1": 100, "percent_of_modes": [46, 4, 0, 28, 0, 0, 0, 0, 0, 17, 6]}, "mean_frequency_cm-1": 336, "mean_frequency_by_element_cm-1": {"Cs": 57, "Re": 186, "O": 443}, "debye_temperature_of_the_mean_frequency_K": 644, "widest_gap_cm-1": 560, "branch_groups": [{"branches": 36, "range_cm-1": [0, 110], "kinetic_energy_percent": {"O": 42, "Cs": 33, "Re": 25}}, {"branches": 20, "range_cm-1": [314, 353], "kinetic_energy_percent": {"O": 92}}, {"branches": 12, "range_cm-1": [913, 972], "kinetic_energy_percent": {"O": 89, "Re": 11}}, {"branches": 4, "range_cm-1": [1000, 1002], "kinetic_energy_percent": {"O": 100}}], "zero_point_energy_meV_per_atom": 62.4, "vibrational_free_energy_meV_per_atom": {"50 K": 61, "100 K": 54, "200 K": 32, "298 K": 2, "600 K": -128, "1000 K": -354}, "vibrational_entropy_J_per_K_mol_atoms": {"50 K": 8.2, "100 K": 15.9, "200 K": 26.2, "298 K": 33.4, "600 K": 48.1, "1000 K": 60.1}, "isochoric_heat_capacity_J_per_K_mol_atoms": {"50 K": 9.5, "100 K": 12.9, "200 K": 16.9, "298 K": 19.2, "600 K": 22.7, "1000 K": 24.0}, "isochoric_specific_heat_at_298_K_J_per_g_K": 0.3, "mean_on_site_force_constant_N_per_m": {"Cs": 30, "Re": 1276, "O": 303}, "rms_displacement_along_one_axis_at_298_K_Å": null, "rms_displacement_along_one_axis_at_0_K_Å": null, "rms_displacement_by_axis_at_298_K_Å": null}, "ground_state": {"method": "r²SCAN", "program": "dft", "energy_above_hull_meV_per_atom": 0, "magnetic_order": "none"}, "notes_on_the_results": {"notes": ["No mode is imaginary at the wavevectors that were calculated. Between them the interpolation dips to 7i cm⁻¹ in a few modes, which is probably its own error. Calculated directly at q = (1/5, 1/5, 0), where it gave 7i, the lowest mode is 12 cm⁻¹.", "The zone's boundary is listed only where a wave doubles the cell. The softest mode there has 50% of its kinetic energy on Re, 34% on Cs and 17% on O, and moves the atoms mostly along b.", "The displacements are unsettled and may be far off, and the sums at 50 to 200 K are less sure than the rest, since they rest on the longest waves, which the interpolation makes too soft.", "A mode at Γ or on the zone's boundary is too soft, beside the calculation's noise, to be sure of its frequency or that it's real.", "The dispersion's lines are in the reciprocal axes of the conventional cell, and run from Γ up to the wave that doubles the primitive cell. A point with * is interpolated, which is least sure for the lowest branches, and can make a real mode imaginary. At ζ = 0 the longitudinal modes have their shift for that direction. Here the interpolation may well make the lowest modes too soft."]}, "run_times": {"this_property": ["r²SCAN single point, 2 runs (24 atoms): 22 s (30 k-points) and 29 s (32 k-points) on 4 vCPUs (AMD EPYC).", "r²SCAN single point, 111 runs: from 7 s (24 atoms, 32 k-points) to 53 s (120 atoms, 6 k-points) on 16 vCPUs (AMD EPYC), summing to 40 min.", "r²SCAN DFPT permittivity and Born charges with their ground state (24 atoms, 18 k-points, further k-points of its own for the field's response): 15 s on 16 vCPUs (AMD EPYC).", "phonopy, phonon spectrum and thermal properties from given force constants (24 atoms): 4 s on 4 vCPUs (AMD EPYC).", "phonopy, phonon density of states from given force constants (24 atoms): 2 s on 4 vCPUs (AMD EPYC).", "phonopy, phonon dispersion from given force constants (24 atoms): 2 s on 4 vCPUs (AMD EPYC).", "Together these used 11 vCPU-hours."]}}